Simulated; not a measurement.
{"material": "amorphous Si₅₀Mg₃₂B₁₈ oxynitride with 6% N", "family": "silicate glasses and oxynitrides", "design": {"base": "Si", "second": "B", "second_percent": 18, "third": "Mg", "third_percent": 32, "fourth": null, "fourth_percent": 0, "nitrogen": 6}, "nominal_atomic_percent": {"B": 7.08, "Mg": 12.58, "N": 3.64, "O": 57.05, "Si": 19.66}, "method": "One cell of this glass, which learned potentials quenched from the melt and DFT then relaxed. One cell's values scatter about the glass's. Springs kept the hot anions from pairing. So fast a quench leaves more disorder than a real glass has, and the composition may really crystallise or unmix. VASP then calculated the cells in r²SCAN+rVV10 at one k-point, without spin. A cell counts as relaxed if no force is over 0.15 eV/Å. A learned potential proposes how the ions follow a strain or a field, and directions in which it slides are pinned. That can leave one cell's modulus a fifth too high. The moduli are Voigt's averages, an upper bound. Neighbours are counted within 1.32 times the cation's usual distance to its three nearest anions, and their means are over the cations. The mean bond length averages each kind of bond's median. The formation energy is from the elements' crystals and molecules, whose runs had their own cutoff and k-meshes, with no correction. The electrons' responses are plain r²SCAN's. The spectrum is of independent electrons on a finer mesh, with the empty bands raised by HSE06's shift. Tauc's line is fitted where α is 30,000 to 200,000 per cm, and no gap is given where it ends well below the cells' lowest transitions. The index is at 633 nm, from ε∞ in a finite field, with that spectrum's dispersion.", "check_against_measurements": {"summary": "Against measurements on dense films and bulk glasses of oxides and oxynitrides, this method's mean error, and its root-mean-square error in a change, were: density 1% low and 5% (45 cases); Young's modulus 18% low and 21% (29 cases); index 1% high and 3% (34 cases); dielectric constant κ 3% low and 37% (76 cases); Tauc gap 13% low and 23% (31 cases, and 1 with no value). Over amorphous materials of all sorts, they were 1% high and 2% for 50 bond lengths, and 1% high and 13% for 53 coordination numbers. No formation energy or thermal conductivity was compared.", "properties": {"density": {"bar": "met", "least_change_taken_as_resolved": "12%"}, "Young's modulus": {"bar": "missed, with an error in a change of 21% (23% among films), against a bar of 11% and 64% for predicting no change", "least_change_taken_as_resolved": "26%"}, "refractive index": {"bar": "missed, with an error in a change of 4.1% among films, against a bar of 3.5% and 19% for predicting no change", "least_change_taken_as_resolved": "7%"}, "dielectric constant κ": {"bar": "missed, with an error in a change of 37% (45% among films), against a bar of 15% and 90% for predicting no change", "least_change_taken_as_resolved": "57%"}, "Tauc gap": {"bar": "missed, with an error in a change of 23%, against a bar of 9% and 39% for predicting no change", "least_change_taken_as_resolved": "26%"}, "mean bond length": {"bar": "missed, with an error in a change of 2.7% among films, against a bar of 2% and 22% for predicting no change", "least_change_taken_as_resolved": "4%"}, "mean coordination number": {"bar": "missed, with an error in a change of 13% (15% among films), against a bar of 10% and 69% for predicting no change", "least_change_taken_as_resolved": "17%"}}}, "atoms_in_the_cell": {"B": 8, "Mg": 12, "N": 4, "O": 56, "Si": 19}, "density_g_per_cm3": 2.598, "youngs_modulus_gpa": 80.783, "mean_coordination": 4.103, "mean_bond_length_angstrom": 1.756, "formation_energy_ev_per_atom": -2.702, "static_dielectric_constant": 6.498, "refractive_index": 1.589, "tauc_gap_ev": 6.074, "bulk_modulus_gpa": 55.492, "shear_modulus_gpa": 32.124, "electronic_dielectric_constant": 2.488, "hse06_gap_between_levels_at_gamma_ev": 4.852, "failures": [], "structure_from_the_learned_potential": {"cubic_cell_side_angstrom": 10.641, "positions_angstrom": {"B": [[9.119, 5.583, 6.058], [5.106, 5.902, 9.279], [2.08, 1.679, 10.24], [8.396, 10.254, 0.596], [5.332, 7.219, 7.032], [2.717, 3.778, 2.733], [3.443, 5.513, 1.639], [8.861, 5.643, 8.769]], "Mg": [[7.36, 2.23, 6.635], [3.908, 7.702, 1.223], [6.98, 9.189, 2.462], [0.785, 5.756, 0.399], [8.657, 8.818, 8.592], [0.433, 5.923, 3.608], [7.409, 2.107, 0.858], [0.922, 9.206, 10.386], [9.071, 1.493, 4.04], [8.681, 8.436, 4.824], [3.508, 5.992, 4.318], [4.733, 2.565, 0.83]], "N": [[6.786, 0.519, 7.689], [9.207, 2.875, 0.902], [7.021, 2.164, 4.521], [0.055, 1.205, 2.74]], "O": [[4.267, 6.174, 2.487], [10.113, 5.29, 9.479], [2.956, 8.888, 10.635], [10.478, 5.07, 1.945], [7.892, 10.356, 4.003], [6.186, 3.13, 2.043], [7.746, 4.807, 9.158], [7.669, 10.02, 9.902], [0.047, 8.754, 8.581], [6.993, 7.659, 3.784], [1.985, 8.665, 6.606], [10.483, 7.875, 5.952], [8.633, 8.894, 1.29], [6.142, 1.782, 10.11], [3.664, 4.246, 5.315], [8.377, 6.974, 9.354], [9.725, 0.24, 0.275], [9.282, 5.62, 7.395], [7.53, 0.294, 1.445], [2.246, 0.408, 9.719], [3.981, 0.611, 0.977], [4.919, 9.064, 2.122], [9.9, 7.595, 3.256], [8.024, 8.989, 6.656], [2.974, 2.551, 3.291], [1.8, 4.684, 9.478], [2.694, 10.458, 3.044], [2.649, 6.225, 0.829], [6.224, 4.915, 4.083], [5.827, 10.247, 5.428], [8.434, 3.955, 3.202], [0.066, 7.527, 0.513], [0.661, 9.395, 1.87], [7.995, 5.465, 1.071], [5.281, 0.677, 3.218], [1.243, 2.803, 5.232], [5.946, 3.512, 6.885], [10.127, 4.897, 5.333], [4.975, 10.193, 9.449], [4.487, 4.774, 9.78], [0.475, 3.721, 7.484], [3.371, 3.635, 7.703], [1.186, 6.418, 7.725], [9.365, 2.376, 5.912], [3.794, 1.956, 5.826], [0.726, 9.815, 4.471], [3.178, 2.546, 10.05], [3.407, 4.073, 1.576], [8.083, 6.198, 5.46], [5.377, 6.697, 5.714], [4.895, 6.315, 8.006], [2.065, 4.745, 3.397], [1.036, 2.056, 0.311], [5.905, 6.534, 10.235], [1.927, 7.252, 4.32], [5.636, 8.482, 7.357]], "Si": [[3.631, 10.288, 10.283], [10.59, 3.387, 5.99], [0.731, 7.943, 7.396], [9.078, 4.324, 1.72], [10.067, 8.251, 1.791], [7.438, 5.952, 10.289], [6.413, 0.398, 9.308], [1.237, 8.435, 5.142], [2.805, 2.841, 4.881], [4.451, 3.335, 6.53], [4.188, 10.462, 2.433], [3.212, 3.951, 9.229], [6.492, 0.582, 4.305], [6.58, 9.751, 6.783], [0.621, 5.045, 8.37], [6.649, 6.372, 4.651], [10.268, 1.6, 1.115], [6.857, 3.511, 3.476], [1.041, 10.514, 3.013]]}}, "structure_relaxed_by_dft": {"cubic_cell_side_angstrom": 10.601, "positions_angstrom": {"B": [[9.104, 5.564, 6.042], [5.076, 5.887, 9.257], [2.066, 1.665, 10.189], [8.363, 10.215, 0.584], [5.3, 7.192, 7.01], [2.691, 3.74, 2.718], [3.442, 5.477, 1.625], [8.826, 5.636, 8.753]], "Mg": [[7.357, 2.235, 6.611], [3.889, 7.665, 1.22], [6.951, 9.154, 2.445], [0.794, 5.735, 0.404], [8.632, 8.805, 8.541], [0.44, 5.895, 3.611], [7.368, 2.107, 0.848], [0.905, 9.193, 10.342], [9.028, 1.513, 4.01], [8.656, 8.435, 4.792], [3.508, 5.971, 4.304], [4.706, 2.547, 0.824]], "N": [[6.742, 0.525, 7.638], [9.162, 2.877, 0.879], [6.975, 2.161, 4.513], [0.053, 1.226, 2.731]], "O": [[4.263, 6.14, 2.48], [10.068, 5.275, 9.472], [2.932, 8.833, 10.588], [10.444, 5.061, 1.949], [7.866, 10.322, 3.983], [6.155, 3.126, 2.025], [7.693, 4.812, 9.134], [7.639, 9.991, 9.852], [0.046, 8.732, 8.546], [6.981, 7.635, 3.766], [1.997, 8.644, 6.582], [10.456, 7.827, 5.93], [8.591, 8.851, 1.281], [6.099, 1.779, 10.072], [3.673, 4.217, 5.281], [8.346, 6.98, 9.329], [9.698, 0.237, 0.267], [9.277, 5.614, 7.382], [7.499, 0.299, 1.441], [2.214, 0.391, 9.666], [3.933, 0.598, 0.967], [4.904, 9.027, 2.104], [9.865, 7.567, 3.258], [7.985, 8.941, 6.622], [2.962, 2.509, 3.274], [1.79, 4.651, 9.456], [2.678, 10.401, 3.059], [2.648, 6.195, 0.816], [6.193, 4.9, 4.061], [5.786, 10.183, 5.381], [8.408, 3.928, 3.196], [0.073, 7.501, 0.506], [0.649, 9.369, 1.872], [7.959, 5.467, 1.089], [5.256, 0.687, 3.186], [1.258, 2.76, 5.232], [5.955, 3.525, 6.875], [10.121, 4.876, 5.321], [4.951, 10.148, 9.407], [4.481, 4.745, 9.756], [0.469, 3.693, 7.474], [3.366, 3.639, 7.662], [1.208, 6.394, 7.716], [9.328, 2.362, 5.891], [3.825, 1.93, 5.813], [0.699, 9.793, 4.471], [3.177, 2.513, 9.993], [3.396, 4.036, 1.565], [8.051, 6.15, 5.453], [5.354, 6.676, 5.69], [4.859, 6.293, 7.984], [2.06, 4.715, 3.392], [1.039, 2.059, 0.312], [5.866, 6.536, 10.217], [1.937, 7.236, 4.286], [5.597, 8.455, 7.334]], "Si": [[3.601, 10.235, 10.228], [10.565, 3.357, 5.975], [0.747, 7.915, 7.373], [9.045, 4.317, 1.714], [10.027, 8.214, 1.786], [7.405, 5.967, 10.269], [6.378, 0.402, 9.258], [1.243, 8.413, 5.12], [2.818, 2.8, 4.867], [4.463, 3.327, 6.507], [4.16, 10.42, 2.422], [3.203, 3.93, 9.194], [6.458, 0.583, 4.284], [6.54, 9.712, 6.745], [0.61, 5.024, 8.352], [6.632, 6.348, 4.636], [10.229, 1.608, 1.106], [6.823, 3.497, 3.462], [1.023, 10.491, 3.014]]}}, "run_times": ["melt and quench on the learned potential PET-MAD-S 1.6 (with VASP's single points, to correct its pressure), 6 runs (97 to 104 atoms): 5,270 to 7,382 s each on 4 vCPUs (AMD EPYC).", "r²SCAN+rVV10 relaxation in VASP, 6 runs (97 to 104 atoms): 230 to 610 s each on 16 vCPUs (AMD EPYC).", "r²SCAN response to a field in VASP, 4 runs (97 to 99 atoms): 897 to 1,469 s each on 16 vCPUs (AMD EPYC).", "r²SCAN+rVV10 force constants in VASP, 4 runs (97 to 99 atoms): 308 to 600 s each on 16 vCPUs (AMD EPYC, Intel Xeon).", "r²SCAN+rVV10 elastic constants in VASP, 6 runs (97 to 104 atoms): 604 to 1,084 s each on 16 vCPUs (AMD EPYC, Intel Xeon).", "HSE06 levels in VASP, 4 runs (97 to 99 atoms): 82 to 151 s each on 16 vCPUs (AMD EPYC, Intel Xeon).", "r²SCAN optical spectrum in VASP, 4 runs (97 to 99 atoms): 437 to 577 s each on 16 vCPUs (AMD EPYC).", "r²SCAN response to a field in VASP (again, by damped steps, as the Born charges had missed their sum rule) (99 atoms): 2,113 s on 16 vCPUs (AMD EPYC)."]}